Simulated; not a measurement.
{"series": "Core levels of the compounds MCp2, as free molecules", "what_changes": "the central atom M", "about": "These values are gathered from the members' own records, and the series may have further members that aren't given here. A pair of members is compared in the methods that have both. The methods disagree on it if two put it in opposite orders, each by more than any stated margin, and it's otherwise too close to tell if one is within that margin. Signs are counted likewise. A percentage is null where the mean size is within the margin. Agreement between methods doesn't show that they're right.", "quantities": [{"quantity": "C 1s binding energy from the vacuum level, in eV", "methods_and_checks": ["Plane-wave PAW DFT in VASP 6.6.1, as the difference of total energies with and without a core hole, corrected on a surface for the hole's periodic images. Each functional takes the same structure, which r²SCAN+rVV10 in our DFT code relaxed, mostly from a learned potential's proposal. Each element's binding energies are tied to one measured line, so the functionals' agreement on their size shows little, and it's their changes between members that test them. The runs have a frozen core, and on our test molecules r²SCAN's 2p shifts of Al, Si, P and S were on average 6 to 7% larger than all-electron PySCF's, by up to 0.6 eV, and some metals' were off by as large a share or more. A small shift whose initial- and final-state parts nearly cancel can be off by a larger one. A member with unlike atoms of an element gives the sort that its note names. Unless the quantity names an element, that atom can be of another element from one member to the next, as the one that binds comes first. Outside metals each face has its own zero, its vacuum level, so a change of binding energy between faces includes that of their potentials, and spectra wouldn't show it as it stands. Members can differ in their site and coverage, and their own records have the known errors."], "members": [{"member": "MgCp2", "note": "1s of C bonded to H, 2 C and Mg; its sort is unchecked against measurements", "r²SCAN": 289.97, "HSE06": 290.01, "RPBE": 289.89, "PBEsol": 290.08}, {"member": "FeCp2", "note": "1s of C bonded to H, 2 C and Fe", "r²SCAN": 290.05, "HSE06": 290.12, "RPBE": 289.99, "PBEsol": 290.19}, {"member": "SrCp2", "note": "1s of C bonded to H, 2 C and Sr; its sort is unchecked against measurements", "r²SCAN": 289.48, "HSE06": 289.53, "RPBE": 289.41, "PBEsol": 289.61}, {"member": "RuCp2", "note": "1s of C bonded to H, 2 C and Ru; its sort is unchecked against measurements", "r²SCAN": 290.08, "HSE06": 290.17, "RPBE": 290.02, "PBEsol": 290.22}, {"member": "OsCp2", "note": "1s of C bonded to H, 2 C and Os; its sort is unchecked against measurements", "r²SCAN": 290.16, "HSE06": 290.25, "RPBE": 290.1, "PBEsol": 290.29}], "agreement": {"margin": 0.1, "all methods": {"on_each_member's_sign": {"agree": 5, "disagree": 0}, "on_each_pair's_order": {"agree": 6, "disagree": 0, "too_close_to_tell": 4}}, "HSE06 against r²SCAN": {"on_each_member's_sign": {"agree": 5, "disagree": 0}, "on_each_pair's_order": {"agree": 7, "disagree": 0, "too_close_to_tell": 3}, "mean_difference": 0.068, "mean_absolute_difference_as_percent_of_the_mean_size": 0.0, "mean_absolute_difference_in_changes_between_members_as_percent_of_their_mean_size": 9.5}, "RPBE against r²SCAN": {"on_each_member's_sign": {"agree": 5, "disagree": 0}, "on_each_pair's_order": {"agree": 7, "disagree": 0, "too_close_to_tell": 3}, "mean_difference": -0.066, "mean_absolute_difference_as_percent_of_the_mean_size": 0.0, "mean_absolute_difference_in_changes_between_members_as_percent_of_their_mean_size": 3.4}, "PBEsol against r²SCAN": {"on_each_member's_sign": {"agree": 5, "disagree": 0}, "on_each_pair's_order": {"agree": 6, "disagree": 0, "too_close_to_tell": 4}, "mean_difference": 0.13, "mean_absolute_difference_as_percent_of_the_mean_size": 0.0, "mean_absolute_difference_in_changes_between_members_as_percent_of_their_mean_size": 4.8}}}]}